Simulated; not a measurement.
{"material": "amorphous Lu₀.₇Hf₀.₃O₁.₆₅ on Si", "family": "amorphous insulators on silicon, germanium and other cubic channels", "design": {"channel": "Si", "host": "Lu", "guest": "Hf", "share": 0.3, "nitrogen": 0}, "what": "one cell of amorphous Lu₀.₇Hf₀.₃O₁.₆₅", "formula": "Hf11Lu26O61", "method": "Quenched from the melt with the learned potential PET-MAD, which also gave the vibrations, and relaxed with its cell in r²SCAN (our DFT code). The gap with vibrations is from one snapshot, so its difference from the gap at rest is noisy. A gap is at Γ. It passes over one filled level for every 20 anions, and up to as many empty ones that are spread over fewer than ten atoms. The optical permittivity is from r²SCAN in VASP.", "check_against_measurements": {"summary": "This method failed its check, against internal photoemission from one group on 12 channels and photoemission from seven groups on silicon. Between channels, a change in the insulator's conduction edge over the channel's valence edge was 0.68 eV off (root mean square), where 0.5 was allowed and predicting no change gives 0.70. A change of insulator was 0.69 eV off for electrons, against 0.64, and 0.87 for holes, against 0.92. Without silica, both were about twice as far off as predicting no change. Against internal photoemission, the conduction edges of insulators other than silica lay 0.5 eV too low on silicon, on average, and 0.5 eV too high on germanium. Barriers for holes were 0.7 eV too high on average, and Al₂O₃'s and HfO₂'s on silicon 0.9 to 2.3 eV too high. Nine of the alloy channels weren't compared, SiGe among them. The channel's gap, which the barrier for electrons subtracts, is unchecked, as are the density, the permittivity and the bonds.", "properties": {}}, "caveats": ["By our own rule, a cell is partly crystallised if its cations' strongest Bragg peak is over half a perfect crystal's. Glassy ones have 0.15 to 0.4 of it, and some lie between.", "The hybrid's gaps of these glasses can miss those of real films by about 2 eV either way. Silica's is 9.9 eV against a measured 8.9 (Afanas'ev and Stesmans, 2000)."], "quench_ps": 13.8, "partly_crystallised": false, "density_g_cm3": 9.087, "optical_permittivity_zz": 3.751, "gap_ev": {"r2scan": 3.98, "hse06": 5.116, "dielectric_dependent_pbe0": 6.008, "dielectric_dependent_pbe0_with_vibrations": 5.814}, "cations": {"Hf": {"anions_around": 6.091, "median_bond_angstrom": 2.1}, "Lu": {"anions_around": 6.385, "median_bond_angstrom": 2.235}}, "largest_force_left_ev_angstrom": 0.049, "structure_from_learned_potential": {"lattice_angstrom": [[11.077, 0.0, 0.0], [0.0, 11.077, 0.0], [0.0, 0.0, 11.077]], "sites_fractional": [["O", 0.0612, 0.5592, 0.1258], ["Hf", 0.2841, 0.2217, 0.2877], ["Hf", 0.9402, 0.2526, 0.3823], ["O", 0.3052, 0.7465, 0.5266], ["Lu", 0.919, 0.4197, 0.1114], ["Lu", 0.9679, 0.2027, 0.686], ["O", 0.0608, 0.0312, 0.111], ["O", 0.5486, 0.1406, 0.6589], ["Lu", 0.1603, 0.1838, 0.0297], ["O", 0.6253, 0.1403, 0.4317], ["O", 0.3645, 0.2354, 0.9874], ["O", 0.5478, 0.8719, 0.5018], ["O", 0.7864, 0.8707, 0.6395], ["O", 0.7901, 0.016, 0.9329], ["Lu", 0.2026, 0.7895, 0.3802], ["Lu", 0.3659, 0.158, 0.8062], ["O", 0.1087, 0.1595, 0.3371], ["O", 0.4539, 0.2481, 0.2162], ["O", 0.2978, 0.3996, 0.361], ["Hf", 0.6644, 0.5353, 0.0253], ["O", 0.6383, 0.5782, 0.826], ["Lu", 0.6996, 0.5234, 0.3271], ["O", 0.3285, 0.7804, 0.0436], ["O", 0.1632, 0.2089, 0.8441], ["O", 0.8462, 0.6266, 0.4073], ["O", 0.7786, 0.1913, 0.7093], ["O", 0.5136, 0.0557, 0.8868], ["O", 0.1002, 0.8008, 0.9425], ["O", 0.6241, 0.3819, 0.4356], ["Lu", 0.4077, 0.4001, 0.0816], ["O", 0.5495, 0.408, 0.9506], ["Lu", 0.2991, 0.3795, 0.5488], ["O", 0.536, 0.9145, 0.0947], ["Lu", 0.9614, 0.9149, 0.5738], ["O", 0.8939, 0.8641, 0.3879], ["O", 0.3368, 0.1733, 0.4555], ["O", 0.5884, 0.6968, 0.0405], ["Lu", 0.2452, 0.6581, 0.6791], ["Hf", 0.8502, 0.0987, 0.0825], ["O", 0.037, 0.4043, 0.3554], ["Lu", 0.7946, 0.4345, 0.7728], ["Lu", 0.9782, 0.5187, 0.5118], ["Hf", 0.9966, 0.9863, 0.2897], ["O", 0.9602, 0.2413, 0.0463], ["Lu", 0.939, 0.7025, 0.2463], ["Lu", 0.6384, 0.2585, 0.2767], ["O", 0.6573, 0.6647, 0.584], ["Lu", 0.6746, 0.0366, 0.7787], ["O", 0.8113, 0.4489, 0.9601], ["O", 0.6221, 0.8476, 0.8288], ["Lu", 0.4488, 0.866, 0.9131], ["Lu", 0.2175, 0.6319, 0.0004], ["O", 0.8172, 0.3524, 0.2689], ["O", 0.3313, 0.5033, 0.906], ["O", 0.0957, 0.6288, 0.3673], ["O", 0.8761, 0.6049, 0.7039], ["Lu", 0.1729, 0.0975, 0.5364], ["Hf", 0.2193, 0.9158, 0.1116], ["O", 0.8522, 0.9102, 0.1543], ["Lu", 0.7215, 0.7985, 0.4571], ["O", 0.0709, 0.7807, 0.6853], ["O", 0.5886, 0.457, 0.1742], ["Lu", 0.4836, 0.6879, 0.5109], ["O", 0.8648, 0.3428, 0.5321], ["Hf", 0.483, 0.4638, 0.788], ["O", 0.9494, 0.1092, 0.5046], ["Lu", 0.4659, 0.7484, 0.1841], ["Hf", 0.1751, 0.4944, 0.2628], ["O", 0.111, 0.5734, 0.8451], ["Hf", 0.6698, 0.2599, 0.5695], ["Lu", 0.4737, 0.0436, 0.5188], ["Lu", 0.4856, 0.1051, 0.0758], ["O", 0.3269, 0.8596, 0.2614], ["O", 0.4072, 0.5507, 0.6369], ["O", 0.8015, 0.5889, 0.1589], ["O", 0.9717, 0.3715, 0.7703], ["Hf", 0.72, 0.7206, 0.7421], ["O", 0.8738, 0.1206, 0.2704], ["O", 0.0892, 0.8312, 0.2198], ["Lu", 0.7226, 0.8504, 0.0219], ["O", 0.3638, 0.3332, 0.7266], ["O", 0.2777, 0.9984, 0.9468], ["O", 0.0542, 0.0274, 0.6964], ["O", 0.3235, 0.7854, 0.7939], ["Hf", 0.9921, 0.7027, 0.8298], ["O", 0.6186, 0.383, 0.692], ["O", 0.2045, 0.3364, 0.1537], ["O", 0.291, 0.0794, 0.1696], ["O", 0.3168, 0.5719, 0.1691], ["Lu", 0.1852, 0.9238, 0.7939], ["O", 0.1422, 0.2725, 0.6022], ["O", 0.156, 0.5028, 0.6035], ["Lu", 0.158, 0.3903, 0.7826], ["O", 0.3088, 0.0273, 0.6635], ["O", 0.1106, 0.9379, 0.4421], ["O", 0.8299, 0.7374, 0.9015], ["O", 0.6781, 0.1548, 0.1138], ["O", 0.5809, 0.6841, 0.3396]]}, "structure_after_r2scan": {"lattice_angstrom": [[10.906, 0.012, 0.094], [0.012, 11.263, 0.101], [0.094, 0.101, 11.143]], "sites_fractional": [["O", 0.0626, 0.5569, 0.1302], ["Hf", 0.2802, 0.2144, 0.2834], ["Hf", 0.9369, 0.2467, 0.3819], ["O", 0.3002, 0.7513, 0.5261], ["Lu", 0.9204, 0.4169, 0.1192], ["Lu", 0.978, 0.2047, 0.695], ["O", 0.0611, 0.0302, 0.1101], ["O", 0.5512, 0.1459, 0.6642], ["Lu", 0.1566, 0.1843, 0.0264], ["O", 0.6353, 0.1471, 0.4389], ["O", 0.3585, 0.234, 0.9778], ["O", 0.5519, 0.8742, 0.4938], ["O", 0.7862, 0.8704, 0.6374], ["O", 0.7918, 0.0207, 0.9361], ["Lu", 0.1972, 0.7893, 0.3791], ["Lu", 0.3761, 0.1588, 0.7982], ["O", 0.106, 0.1599, 0.3363], ["O", 0.4504, 0.2472, 0.2065], ["O", 0.2957, 0.3864, 0.3602], ["Hf", 0.6667, 0.5363, 0.0284], ["O", 0.6366, 0.5819, 0.8315], ["Lu", 0.6948, 0.5187, 0.3305], ["O", 0.3279, 0.7781, 0.0412], ["O", 0.132, 0.2223, 0.8433], ["O", 0.8444, 0.615, 0.4154], ["O", 0.7835, 0.2061, 0.7239], ["O", 0.5176, 0.058, 0.8863], ["O", 0.1015, 0.7973, 0.9397], ["O", 0.6044, 0.3821, 0.439], ["Lu", 0.406, 0.3962, 0.0776], ["O", 0.5537, 0.4095, 0.9502], ["Lu", 0.3099, 0.3874, 0.5473], ["O", 0.5332, 0.9135, 0.0914], ["Lu", 0.9623, 0.922, 0.5747], ["O", 0.8977, 0.8541, 0.3883], ["O", 0.345, 0.1497, 0.4383], ["O", 0.5953, 0.6976, 0.045], ["Lu", 0.2445, 0.6608, 0.6794], ["Hf", 0.8434, 0.1022, 0.086], ["O", 0.0317, 0.4009, 0.3558], ["Lu", 0.7945, 0.4343, 0.7786], ["Lu", 0.9754, 0.4997, 0.5282], ["Hf", 0.9899, 0.9791, 0.282], ["O", 0.9562, 0.2421, 0.0521], ["Lu", 0.9456, 0.6856, 0.2566], ["Lu", 0.6303, 0.2587, 0.2797], ["O", 0.6513, 0.6691, 0.5931], ["Lu", 0.6827, 0.0421, 0.7808], ["O", 0.8197, 0.4529, 0.9627], ["O", 0.6271, 0.8541, 0.8309], ["Lu", 0.4498, 0.8687, 0.9117], ["Lu", 0.2155, 0.6308, 0.002], ["O", 0.8096, 0.3474, 0.2696], ["O", 0.3293, 0.5032, 0.9049], ["O", 0.103, 0.6223, 0.3669], ["O", 0.8733, 0.6108, 0.7091], ["Lu", 0.1777, 0.0971, 0.5325], ["Hf", 0.2189, 0.9144, 0.1086], ["O", 0.8452, 0.9213, 0.1573], ["Lu", 0.727, 0.7906, 0.4605], ["O", 0.0711, 0.7843, 0.6859], ["O", 0.5858, 0.4568, 0.1749], ["Lu", 0.482, 0.6958, 0.5111], ["O", 0.8495, 0.3389, 0.5216], ["Hf", 0.4841, 0.4693, 0.7894], ["O", 0.9503, 0.116, 0.5164], ["Lu", 0.4639, 0.7413, 0.1828], ["Hf", 0.1774, 0.4876, 0.2646], ["O", 0.1068, 0.5721, 0.8477], ["Hf", 0.6725, 0.2694, 0.5712], ["Lu", 0.4836, 0.0444, 0.5225], ["Lu", 0.4829, 0.1035, 0.073], ["O", 0.3242, 0.8541, 0.2569], ["O", 0.4097, 0.5555, 0.6379], ["O", 0.8033, 0.5831, 0.1648], ["O", 0.9747, 0.3937, 0.7212], ["Hf", 0.7196, 0.7225, 0.7462], ["O", 0.8722, 0.1175, 0.2735], ["O", 0.0846, 0.826, 0.2145], ["Lu", 0.7239, 0.8544, 0.024], ["O", 0.3652, 0.3379, 0.7284], ["O", 0.2762, 0.9983, 0.9412], ["O", 0.0598, 0.0269, 0.6971], ["O", 0.3303, 0.7841, 0.7898], ["Hf", 0.9913, 0.7041, 0.8305], ["O", 0.6208, 0.3901, 0.6935], ["O", 0.2004, 0.3345, 0.1509], ["O", 0.2904, 0.0758, 0.165], ["O", 0.3202, 0.567, 0.1669], ["Lu", 0.1887, 0.9206, 0.7909], ["O", 0.1572, 0.271, 0.5973], ["O", 0.1652, 0.5048, 0.6002], ["Lu", 0.1624, 0.3968, 0.7804], ["O", 0.3152, 0.0302, 0.6636], ["O", 0.1084, 0.942, 0.4356], ["O", 0.8293, 0.7406, 0.9055], ["O", 0.6719, 0.1561, 0.1185], ["O", 0.5776, 0.6792, 0.3417]]}, "run_times": ["r²SCAN and HSE06 on the channel's crystal in our DFT code (8 atoms): 26 s on 16 vCPUs (Intel Xeon).", "melt, quench and vibrations of the glass with PET-MAD, 6 runs (98 atoms): 1,496 to 2,487 s each on 4 vCPUs (AMD EPYC, Intel Xeon).", "r²SCAN relaxation of the glass in our DFT code, 6 runs (98 atoms): 164 to 827 s each on 16 vCPUs (AMD EPYC, Intel Xeon).", "levels of the glass in our DFT code, once with HSE06 and twice with dielectric-dependent PBE0, 6 runs (98 atoms): 479 to 1,295 s each on 16 vCPUs (AMD EPYC, Intel Xeon).", "melt and quench of the insulator on the channel with PET-MAD, 10 runs (210 atoms): 460 to 1,315 s each on 16 vCPUs (AMD EPYC, Intel Xeon).", "r²SCAN relaxation of the stack in our DFT code, 10 runs (210 atoms): 131 to 316 s each on 16 vCPUs (AMD EPYC, Intel Xeon)."]}